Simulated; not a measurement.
{"formula": "LiMg3Zn", "space_group": "Cmcm", "property": "electric field gradients and quadrupole couplings", "method": {"name": "r²SCAN", "program": "dft", "known_error": "In our tests on 74 crystals, 83 quadrupole couplings of various elements lay typically 10% from the measured ones, and within 25% four times in five, though small ones can be far off."}, "notes": ["The gradients are for atoms at rest. Vzz is the tensor's principal value of largest size. A coupling is the size of eQVzz/h, for the isotope's tabulated quadrupole moment Q (Stone, IAEA, INDC(NDS)-0833, 2021). A site's number counts its element's sites in the structure's order."], "caution": "Some of these results are doubtful; see the notes after them.", "structure": {"cell": {"a": 4.682, "b": 17.114, "c": 4.678}, "sites": [["Li", "4c", 0, 0.1558, 0.25], ["Mg", "4c", 0, 0.5602, 0.25], ["Mg", "4c", 0, 0.7505, 0.25], ["Mg", "4c", 0, 0.9402, 0.25], ["Zn", "4c", 0, 0.3446, 0.25]], "relaxed_in": "r²SCAN", "starting_structure": "a calculated one from the Alexandria database"}, "values": {"sites": {"Li": {"Vzz_1e21_V_per_m2": 0.0}, "Mg1": {"Vzz_1e21_V_per_m2": -0.47, "asymmetry": 0.39, "isotope": "25Mg", "quadrupole_coupling_size_MHz": 2.26, "highest_NQR_line_MHz": 0.658}, "Mg2": {"Vzz_1e21_V_per_m2": 0.04}, "Mg3": {"Vzz_1e21_V_per_m2": 0.34, "asymmetry": 0.01, "isotope": "25Mg", "quadrupole_coupling_size_MHz": 1.65, "highest_NQR_line_MHz": 0.495}, "Zn": {"Vzz_1e21_V_per_m2": 1.24, "asymmetry": 0.2, "Vzz_axis": "along b", "isotope": "67Zn", "quadrupole_coupling_size_MHz": 3.65, "highest_NQR_line_MHz": 1.09}}}, "ground_state": {"method": "r²SCAN", "program": "dft", "energy_above_hull_meV_per_atom": 13, "magnetic_order": "none"}, "notes_on_the_results": {"notes": ["At Li, Vzz is under 0.005 in size, and is counted as zero.", "At Mg1, Mg2 and Mg3, a coarser mesh of k-points may change the gradient by up to a quarter, or by 0.04 × 10²¹ V/m² where it is small.", "At Mg2 the asymmetry comes out as 0.40, and 25Mg's coupling and highest NQR line as 0.182 and 0.053 MHz. Only Vzz is given as a value, and it shows only that the gradient is near zero, since in a metal so small a one may be mostly the k-mesh's noise."]}, "run_times": {"this_property": ["r²SCAN single point with electric field gradients, 2 runs (10 atoms): 13 s (1,080 k-points) and 21 s (2,240 k-points) on 16 vCPUs (Intel Xeon)."]}}